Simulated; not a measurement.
{"formula": "RhAg3Zn4", "space_group": "P4/mmm", "property": "Bader charges", "method": {"name": "r²SCAN, with Bader's analysis of the density", "program": "our DFT code", "known_error": "In our tests on over 100 crystals, our DFT code's and VASP's mean charges of an element differed by 0.01 e in the median, and by about 0.3 e at most, in perchlorates, where our DFT code's match a calculation with all the electrons."}, "notes": ["Sites are numbered by element in the order of the structure's list, and are given only where an element's atoms differ by 0.05 e or more.", "A Bader charge is not an oxidation state: in a salt it's usually smaller, and in an alloy it also counts how the atoms share the space.", "Our own script averages the atoms' charges, and gives any maximum of the density on a bond between two like atoms of a non-metal or metalloid to those atoms.", "Electrons between the atoms, as in an electride, count as an atom's unless the density has a maximum there."], "values": {"mean_charges_e": {"Rh": -0.58, "Ag": -0.27, "Zn": 0.35}, "charges_of_unlike_sites_e": {"Ag1": -0.31, "Ag2": -0.25, "Zn1": 0.4, "Zn2": 0.29}, "mean_basin_volumes_Å3": {"Rh": 16.8, "Ag": 17.7, "Zn": 12.4}}, "structure": {"cell": {"a": 3.049, "c": 12.849}, "sites": [["Rh", "1a", 0, 0, 0], ["Ag", "1b", 0, 0, 0.5], ["Ag", "2g", 0, 0, 0.2406], ["Zn", "2h", 0.5, 0.5, 0.1094], ["Zn", "2h", 0.5, 0.5, 0.3706]], "relaxed_in": "r²SCAN", "starting_structure": "a calculated one from the Alexandria database"}, "ground_state": {"method": "r²SCAN", "program": "our DFT code", "energy_above_hull_meV_per_atom": 48, "magnetic_order": "none"}, "run_times": {"this_property": ["Our DFT code, r²SCAN single point with Bader charges (8 atoms, 768 k-points): 19 s on 4 vCPUs (AMD EPYC)."]}}